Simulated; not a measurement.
{"formula": "NiCoCm2O6", "space_group": "R-3", "property": "a calculation that gave no result", "of": {"calculation": "a fit to the energies of spin orders", "settings": {"transition": "Curie"}}, "method": {"name": "a fit to the energies of spin orders, for the crystal as relaxed in r²SCAN+U (U = 2.4 eV on Ni and 2.3 eV on Co)", "program": "The DFT code for the ground state"}, "notes": ["The remaining notes are on the crystal's structure and ground state.", "Nearly all the compounds of Cm from which the hull is built are copies of like elements' compounds, so a missing competing phase is likelier than usual.", "In our tests on oxides, the gap in r²SCAN with a U missed measured ones by 0.5 eV on average, and was about as often too wide as too narrow.", "With spin–orbit coupling a gap in r²SCAN+U is usually too narrow, so it needn't be nearer the real one than the gap without.", "r²SCAN+U can choose the wrong magnetic order, or give one to a crystal that really has none."], "structure": {"cell": {"a": 5.474, "c": 12.797}, "sites": [["Ni", "3a", 0, 0, 0], ["Co", "3b", 0, 0, 0.5], ["Cm", "6c", 0, 0, 0.2517], ["O", "18f", 0.0138, 0.4314, 0.2496]], "relaxed_in": "r²SCAN+U (U = 2.4 eV on Ni and 2.3 eV on Co)", "starting_structure": "a guess, made by putting other elements into another crystal's structure, with its cell estimated from like compounds, by learned potentials and a fit to DFT's volumes"}, "ground_state": {"method": "r²SCAN+U", "program": "dft", "energy_above_hull_meV_per_atom": 32, "magnetic_order": "ferrimagnetic"}, "notes_on_the_results": {"notes": ["The calculation in r²SCAN+U (U = 2.4 eV on Ni and 2.3 eV on Co) gave no ordering temperature. The couplings were to be fitted to the energies of collinear orders. 13 runs were made, in cells of up to 20 atoms, of which 4 are left out, for moments that changed their sizes or directions. The k-meshes have 81 to 162 points. That leaves too few to fix the couplings, so there are no values. Spins that turn over or change size with their order don't follow a Heisenberg model.", "The remaining notes are on the crystal's structure and ground state.", "Another structure of this formula, one built by analogy with a form of Sm₂NiCoO₆, in space group P2_1/c, lies 13 meV per atom below the crystal."]}, "run_times": {"this_calculation": ["r²SCAN+U single point, 11 runs (spin-polarised): from 32 s (10 atoms, 162 k-points) to 2.0 min (20 atoms, 81 k-points) on 4 vCPUs (Intel Xeon), summing to 13 min.", "r²SCAN+U single point, 2 runs (20 atoms, 90 k-points, spin-polarised): 65 to 76 s each on 16 vCPUs (Intel Xeon).", "Together these used 90 vCPU-minutes."]}}